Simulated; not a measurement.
{"material": "amorphous B₀.₆Zn₀.₄O₀.₇₉N₀.₃₄ on Si", "family": "amorphous insulators on silicon, germanium and other cubic channels", "design": {"channel": "Si", "host": "B", "guest": "Zn", "share": 0.4, "nitrogen": 0.3}, "what": "one cell of amorphous B₀.₆Zn₀.₄O₀.₇₉N₀.₃₄", "formula": "Zn27B41N23O54", "method": "Quenched from the melt with the learned potential PET-MAD, which also gave the vibrations, and relaxed with its cell in r²SCAN (our DFT code). The gap with vibrations is from one snapshot, so its difference from the gap at rest is noisy. A gap is at Γ. It passes over one filled level for every 20 anions, and up to as many empty ones that are spread over fewer than ten atoms. The optical permittivity is from r²SCAN in VASP.", "check_against_measurements": {"summary": "This method failed its check, against internal photoemission from one group on 12 channels and photoemission from seven groups on silicon. Between channels, a change in the insulator's conduction edge over the channel's valence edge was 0.68 eV off (root mean square), where 0.5 was allowed and predicting no change gives 0.70. A change of insulator was 0.69 eV off for electrons, against 0.64, and 0.87 for holes, against 0.92. Without silica, both were about twice as far off as predicting no change. Against internal photoemission, the conduction edges of insulators other than silica lay 0.5 eV too low on silicon, on average, and 0.5 eV too high on germanium. Barriers for holes were 0.7 eV too high on average, and Al₂O₃'s and HfO₂'s on silicon 0.9 to 2.3 eV too high. Nine of the alloy channels weren't compared, SiGe among them. The channel's gap, which the barrier for electrons subtracts, is unchecked, as are the density, the permittivity and the bonds.", "properties": {}}, "caveats": ["By our own rule, a cell is partly crystallised if its cations' strongest Bragg peak is over half a perfect crystal's. Glassy ones have 0.15 to 0.4 of it, and some lie between.", "The hybrid's gaps of these glasses can miss those of real films by about 2 eV either way. Silica's is 9.9 eV against a measured 8.9 (Afanas'ev and Stesmans, 2000)."], "quench_ps": 15.3, "partly_crystallised": false, "density_g_cm3": 3.204, "optical_permittivity_zz": 2.952, "gap_ev": {"r2scan": 3.284, "hse06": 4.393, "dielectric_dependent_pbe0": 5.951, "dielectric_dependent_pbe0_with_vibrations": 5.7}, "cations": {"B": {"anions_around": 2.976, "median_bond_angstrom": 1.401}, "Zn": {"anions_around": 3.741, "median_bond_angstrom": 1.993}}, "largest_force_left_ev_angstrom": 0.034, "structure_from_learned_potential": {"lattice_angstrom": [[12.111, 0.0, 0.0], [0.0, 12.111, 0.0], [0.0, 0.0, 12.111]], "sites_fractional": [["O", 0.914, 0.4373, 0.7649], ["Zn", 0.3724, 0.5169, 0.9048], ["Zn", 0.8397, 0.1059, 0.367], ["B", 0.0588, 0.0916, 0.3822], ["O", 0.6284, 0.9378, 0.9022], ["O", 0.0502, 0.7301, 0.7583], ["Zn", 0.1364, 0.4713, 0.4456], ["B", 0.3349, 0.7437, 0.178], ["Zn", 0.7602, 0.7729, 0.1009], ["B", 0.5287, 0.6679, 0.81], ["O", 0.0913, 0.5911, 0.6242], ["O", 0.6163, 0.8126, 0.4508], ["O", 0.625, 0.7698, 0.0057], ["B", 0.3501, 0.211, 0.5238], ["O", 0.6572, 0.2455, 0.5849], ["B", 0.5128, 0.4742, 0.7228], ["B", 0.3823, 0.118, 0.6907], ["O", 0.3693, 0.2227, 0.4099], ["O", 0.5935, 0.7688, 0.8096], ["O", 0.9237, 0.4807, 0.1713], ["O", 0.3319, 0.9734, 0.3901], ["B", 0.8277, 0.6067, 0.9124], ["B", 0.9231, 0.9661, 0.1152], ["O", 0.1862, 0.2895, 0.3938], ["O", 0.7157, 0.3661, 0.2566], ["Zn", 0.1452, 0.0803, 0.1258], ["B", 0.0791, 0.9862, 0.557], ["Zn", 0.3465, 0.954, 0.2417], ["B", 0.7841, 0.3439, 0.3444], ["O", 0.0604, 0.4532, 0.3052], ["B", 0.2275, 0.9913, 0.4201], ["O", 0.3293, 0.736, 0.4285], ["N", 0.2218, 0.5864, 0.8885], ["N", 0.7845, 0.253, 0.4245], ["O", 0.2856, 0.0095, 0.1014], ["N", 0.9634, 0.7352, 0.5733], ["B", 0.8324, 0.6558, 0.2973], ["O", 0.2655, 0.6853, 0.6422], ["B", 0.8632, 0.5595, 0.1204], ["N", 0.4326, 0.4144, 0.0117], ["B", 0.2883, 0.2681, 0.3434], ["B", 0.746, 0.9482, 0.2489], ["B", 0.9304, 0.0113, 0.9106], ["Zn", 0.8434, 0.3989, 0.9551], ["B", 0.21, 0.5929, 0.6076], ["B", 0.9857, 0.8286, 0.9952], ["B", 0.7376, 0.1985, 0.5213], ["O", 0.0551, 0.7485, 0.0004], ["Zn", 0.146, 0.3706, 0.1969], ["B", 0.9511, 0.4828, 0.2867], ["O", 0.6793, 0.8723, 0.2018], ["N", 0.6185, 0.0962, 0.0315], ["N", 0.2752, 0.663, 0.2468], ["B", 0.2896, 0.9778, 0.797], ["Zn", 0.7669, 0.1155, 0.0645], ["B", 0.5483, 0.1636, 0.0989], ["B", 0.3919, 0.0482, 0.067], ["O", 0.8751, 0.4121, 0.3559], ["N", 0.5797, 0.5692, 0.7625], ["Zn", 0.875, 0.0317, 0.6752], ["Zn", 0.1687, 0.6471, 0.0297], ["N", 0.1576, 0.4039, 0.7872], ["N", 0.4591, 0.965, 0.0099], ["B", 0.6793, 0.3136, 0.1603], ["O", 0.3598, 0.0079, 0.7115], ["Zn", 0.2738, 0.7141, 0.8003], ["Zn", 0.6436, 0.5787, 0.2204], ["Zn", 0.0957, 0.8798, 0.7826], ["B", 0.6574, 0.3471, 0.6326], ["O", 0.5729, 0.5092, 0.1089], ["O", 0.8314, 0.2597, 0.772], ["N", 0.9843, 0.1611, 0.3206], ["O", 0.1612, 0.6399, 0.413], ["N", 0.4321, 0.1513, 0.0981], ["Zn", 0.7096, 0.9344, 0.5039], ["O", 0.4062, 0.4616, 0.7521], ["Zn", 0.0414, 0.4185, 0.6747], ["O", 0.29, 0.2992, 0.2353], ["B", 0.9863, 0.1972, 0.2106], ["B", 0.2901, 0.1693, 0.861], ["O", 0.4209, 0.1473, 0.5887], ["N", 0.0714, 0.2318, 0.1287], ["N", 0.7982, 0.8684, 0.631], ["Zn", 0.9493, 0.2932, 0.4512], ["O", 0.7, 0.4463, 0.8682], ["B", 0.8348, 0.3683, 0.7318], ["O", 0.9269, 0.6025, 0.3316], ["O", 0.5961, 0.6555, 0.3449], ["O", 0.8305, 0.9996, 0.1895], ["Zn", 0.259, 0.8141, 0.5513], ["O", 0.7765, 0.0922, 0.5488], ["N", 0.2534, 0.8701, 0.8264], ["N", 0.9524, 0.264, 0.9419], ["O", 0.3644, 0.1945, 0.7765], ["O", 0.9838, 0.9085, 0.9035], ["O", 0.2528, 0.501, 0.5639], ["O", 0.5585, 0.3935, 0.6571], ["O", 0.7559, 0.3997, 0.6555], ["O", 0.2996, 0.7459, 0.0694], ["B", 0.5689, 0.0037, 0.9775], ["N", 0.18, 0.9428, 0.5173], ["Zn", 0.291, 0.3736, 0.6819], ["N", 0.8649, 0.559, 0.002], ["B", 0.4633, 0.4818, 0.1058], ["B", 0.1812, 0.4981, 0.8393], ["Zn", 0.1079, 0.2974, 0.8936], ["O", 0.7378, 0.9872, 0.3544], ["N", 0.4212, 0.8139, 0.2195], ["O", 0.0305, 0.9671, 0.6564], ["O", 0.2475, 0.0638, 0.8628], ["B", 0.9722, 0.2376, 0.0564], ["O", 0.5949, 0.2404, 0.1726], ["O", 0.8999, 0.85, 0.0722], ["O", 0.0196, 0.0584, 0.4852], ["O", 0.2518, 0.2415, 0.9383], ["N", 0.7721, 0.6307, 0.82], ["Zn", 0.0142, 0.6777, 0.4385], ["O", 0.7805, 0.7239, 0.373], ["B", 0.8832, 0.8058, 0.5979], ["O", 0.3952, 0.5188, 0.1889], ["B", 0.6863, 0.5441, 0.8126], ["O", 0.8976, 0.0391, 0.0149], ["B", 0.0351, 0.688, 0.6605], ["O", 0.8904, 0.2153, 0.1398], ["B", 0.8959, 0.2012, 0.8462], ["B", 0.6132, 0.826, 0.9094], ["B", 0.2567, 0.6791, 0.3632], ["N", 0.065, 0.3458, 0.5382], ["N", 0.9086, 0.0866, 0.824], ["N", 0.2565, 0.2585, 0.5782], ["B", 0.2872, 0.5573, 0.1876], ["Zn", 0.7431, 0.7592, 0.7337], ["N", 0.7953, 0.6374, 0.1854], ["Zn", 0.5337, 0.8534, 0.1197], ["Zn", 0.3292, 0.8663, 0.97], ["Zn", 0.3555, 0.2879, 0.0782], ["O", 0.029, 0.9792, 0.1503], ["B", 0.6657, 0.7316, 0.3899], ["Zn", 0.4704, 0.7729, 0.3658], ["O", 0.7201, 0.3348, 0.0572], ["Zn", 0.5897, 0.3984, 0.9735], ["B", 0.1685, 0.2922, 0.5105], ["O", 0.161, 0.0585, 0.3486], ["O", 0.4306, 0.6709, 0.8585], ["O", 0.2056, 0.5113, 0.1259]]}, "structure_after_r2scan": {"lattice_angstrom": [[12.135, -0.091, -0.141], [-0.091, 12.105, 0.215], [-0.141, 0.215, 11.984]], "sites_fractional": [["O", 0.911, 0.4364, 0.7619], ["Zn", 0.3751, 0.5173, 0.9047], ["Zn", 0.8262, 0.1129, 0.3654], ["B", 0.0513, 0.0957, 0.3844], ["O", 0.6094, 0.9458, 0.8881], ["O", 0.0266, 0.7217, 0.7609], ["Zn", 0.1363, 0.473, 0.4514], ["B", 0.3422, 0.7392, 0.1815], ["Zn", 0.7558, 0.7686, 0.0958], ["B", 0.5319, 0.6703, 0.8007], ["O", 0.0849, 0.5917, 0.6262], ["O", 0.6289, 0.7977, 0.4462], ["O", 0.6223, 0.7781, 0.9971], ["B", 0.3513, 0.2167, 0.5366], ["O", 0.6524, 0.2496, 0.5801], ["B", 0.5126, 0.476, 0.7184], ["B", 0.3847, 0.1223, 0.7064], ["O", 0.3693, 0.228, 0.4217], ["O", 0.5957, 0.773, 0.7981], ["O", 0.931, 0.4804, 0.1679], ["O", 0.3237, 0.9796, 0.3897], ["B", 0.8354, 0.6073, 0.9012], ["B", 0.9268, 0.9593, 0.1186], ["O", 0.1834, 0.2843, 0.3999], ["O", 0.7113, 0.3804, 0.2533], ["Zn", 0.1467, 0.0798, 0.1432], ["B", 0.078, 0.9853, 0.5604], ["Zn", 0.3558, 0.9463, 0.2481], ["B", 0.7814, 0.3544, 0.3446], ["O", 0.0627, 0.4501, 0.3098], ["B", 0.2198, 0.9952, 0.4177], ["O", 0.3377, 0.7366, 0.4318], ["N", 0.2247, 0.5879, 0.8903], ["N", 0.7796, 0.2606, 0.422], ["O", 0.2862, 0.0119, 0.1076], ["N", 0.9652, 0.7402, 0.5639], ["B", 0.8411, 0.6546, 0.2864], ["O", 0.2561, 0.6911, 0.6454], ["B", 0.8695, 0.5578, 0.1122], ["N", 0.4341, 0.4122, 0.0162], ["B", 0.2854, 0.266, 0.3515], ["B", 0.7455, 0.9452, 0.245], ["B", 0.9306, 0.0095, 0.9105], ["Zn", 0.8448, 0.4002, 0.9443], ["B", 0.2029, 0.5973, 0.6122], ["B", 0.9859, 0.8264, 0.0001], ["B", 0.732, 0.2034, 0.5184], ["O", 0.0575, 0.7488, 0.006], ["Zn", 0.1435, 0.3679, 0.1999], ["B", 0.956, 0.486, 0.2851], ["O", 0.6817, 0.8669, 0.1974], ["N", 0.6194, 0.0927, 0.0302], ["N", 0.287, 0.6556, 0.2531], ["B", 0.2799, 0.9801, 0.7993], ["Zn", 0.7689, 0.1085, 0.0618], ["B", 0.5574, 0.1572, 0.1046], ["B", 0.393, 0.0503, 0.0737], ["O", 0.8741, 0.4209, 0.356], ["N", 0.5799, 0.5735, 0.7526], ["Zn", 0.8752, 0.0319, 0.6711], ["Zn", 0.1704, 0.6454, 0.0303], ["N", 0.1567, 0.404, 0.7954], ["N", 0.4525, 0.9713, 0.0084], ["B", 0.6837, 0.3154, 0.1592], ["O", 0.358, 0.0117, 0.7218], ["Zn", 0.2825, 0.7197, 0.8032], ["Zn", 0.657, 0.5555, 0.2235], ["Zn", 0.0893, 0.8663, 0.7871], ["B", 0.652, 0.3504, 0.6267], ["O", 0.5706, 0.5261, 0.0999], ["O", 0.828, 0.2579, 0.7637], ["N", 0.9742, 0.1643, 0.3229], ["O", 0.1654, 0.6449, 0.4146], ["N", 0.4409, 0.1485, 0.1112], ["Zn", 0.711, 0.9304, 0.4942], ["O", 0.409, 0.4606, 0.7541], ["Zn", 0.0411, 0.4162, 0.6776], ["O", 0.2863, 0.2932, 0.2403], ["B", 0.9786, 0.1992, 0.2106], ["B", 0.2851, 0.1656, 0.8693], ["O", 0.4246, 0.1579, 0.6053], ["N", 0.0652, 0.2309, 0.1305], ["N", 0.8046, 0.8734, 0.623], ["Zn", 0.9489, 0.2936, 0.4484], ["O", 0.6983, 0.4482, 0.8618], ["B", 0.8309, 0.3684, 0.7251], ["O", 0.9386, 0.6062, 0.3223], ["O", 0.6095, 0.64, 0.3438], ["O", 0.8378, 0.9912, 0.1939], ["Zn", 0.2605, 0.8171, 0.5441], ["O", 0.7708, 0.096, 0.5444], ["N", 0.2463, 0.8708, 0.8302], ["N", 0.948, 0.2614, 0.9381], ["O", 0.3692, 0.1925, 0.7951], ["O", 0.9807, 0.9062, 0.9051], ["O", 0.2475, 0.5061, 0.5725], ["O", 0.5544, 0.3967, 0.6512], ["O", 0.7512, 0.4039, 0.649], ["O", 0.3034, 0.7429, 0.0722], ["B", 0.5614, 0.0073, 0.9719], ["N", 0.1759, 0.9437, 0.5169], ["Zn", 0.2886, 0.3759, 0.6895], ["N", 0.8742, 0.5581, 0.9928], ["B", 0.4651, 0.485, 0.105], ["B", 0.181, 0.4991, 0.8445], ["Zn", 0.1078, 0.2928, 0.9022], ["O", 0.7245, 0.9934, 0.3445], ["N", 0.4291, 0.811, 0.2221], ["O", 0.0303, 0.9624, 0.6597], ["O", 0.2311, 0.0656, 0.8569], ["B", 0.9669, 0.2355, 0.0541], ["O", 0.6145, 0.2279, 0.1788], ["O", 0.9014, 0.8444, 0.0764], ["O", 0.0179, 0.0615, 0.4898], ["O", 0.2498, 0.2326, 0.9496], ["N", 0.7735, 0.633, 0.81], ["Zn", 0.0199, 0.6859, 0.4323], ["O", 0.791, 0.7216, 0.3611], ["B", 0.8882, 0.8117, 0.5899], ["O", 0.3994, 0.5136, 0.1916], ["B", 0.6865, 0.5474, 0.8043], ["O", 0.9002, 0.0355, 0.016], ["B", 0.0259, 0.6862, 0.6591], ["O", 0.8833, 0.2139, 0.1365], ["B", 0.8931, 0.1994, 0.8412], ["B", 0.6069, 0.8333, 0.8976], ["B", 0.264, 0.678, 0.3671], ["N", 0.0641, 0.3418, 0.543], ["N", 0.9068, 0.0854, 0.8214], ["N", 0.2566, 0.2602, 0.588], ["B", 0.2926, 0.5522, 0.1924], ["Zn", 0.745, 0.7637, 0.7246], ["N", 0.8003, 0.6315, 0.1759], ["Zn", 0.5349, 0.8526, 0.1147], ["Zn", 0.32, 0.8734, 0.9777], ["Zn", 0.3606, 0.2841, 0.089], ["O", 0.0336, 0.971, 0.1545], ["B", 0.6781, 0.7204, 0.3838], ["Zn", 0.4826, 0.7525, 0.3664], ["O", 0.7188, 0.3449, 0.056], ["Zn", 0.589, 0.4074, 0.9719], ["B", 0.1667, 0.2896, 0.5174], ["O", 0.1506, 0.0627, 0.3451], ["O", 0.436, 0.6709, 0.8517], ["O", 0.2076, 0.5095, 0.1313]]}, "run_times": ["r²SCAN and HSE06 on the channel's crystal in our DFT code (8 atoms): 26 s on 16 vCPUs (Intel Xeon).", "melt, quench and vibrations of the glass with PET-MAD, 6 runs (145 atoms): 1,490 to 4,319 s each on 4 vCPUs (AMD EPYC, Intel Xeon).", "r²SCAN relaxation of the glass in our DFT code, 6 runs (145 atoms): 373 to 1,605 s each on 16 vCPUs (AMD EPYC, Intel Xeon).", "levels of the glass in our DFT code, once with HSE06 and twice with dielectric-dependent PBE0, 6 runs (145 atoms): 395 to 650 s each on 16 vCPUs (AMD EPYC, Intel Xeon).", "melt and quench of the insulator on the channel with PET-MAD, 10 runs (262 atoms): 1,441 to 2,461 s each on 16 vCPUs (AMD EPYC).", "r²SCAN relaxation of the stack in our DFT code, 10 runs (262 atoms): 162 to 548 s each on 16 vCPUs (AMD EPYC, Intel Xeon)."]}